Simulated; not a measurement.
{"formula": "Cs3Ac2NpSe6", "space_group": "C2/m", "property": "relaxed structure and formation energy", "method": {"name": "r²SCAN+rVV10", "program": "dft", "known_error": "On compounds of Pa to Cm in our tests, with or without rVV10, it missed over 50 measured formation enthalpies by 0.07 to 0.08 eV per atom and 147 volumes by 2.2% on average."}, "notes": ["A learned potential took the relaxation's first steps, and DFT finished it. No distortion of lower symmetry was looked for, except any that an order of spins or orbitals brings, so the crystal may be unstable against one.", "The values with spin–orbit coupling rest on a further run, with no atom moved and the spins started along c. All the others leave it out. With Pa to Cm we haven't tested the coupling's effect on the formation energy against measurement, and it can differ much between functionals and between programs.", "The hull is built from a list of measured and predicted phases of these elements, in the same method. Most of those were relaxed by a learned potential and then loosely by DFT, which in a few left the potential's cell as it was.", "In our tests the cohesive energies of Th to Cm missed by up to 1 eV per atom.", "A label such as Cs1 counts that element's sites, in the structure's order.", "The formation energy is relative to bcc Cs, fcc Ac, α-Np and trigonal Se.", "Our list of phases has no other structure of this formula, so none was compared.", "A partly filled 5f shell has several states in r²SCAN, and a calculation can end in one that is up to 0.1 eV per atom above the lowest, with another gap and another ranking of the magnetic orders.", "The moments on neptunium are the spins alone, without the orbital moment, which opposes the spin and is usually as large or larger. The real moments on neptunium, and their order, may be quite different, or they may vanish.", "Actinium and neptunium have no stable isotopes, so this crystal is radioactive.", "With spin–orbit coupling a gap in r²SCAN+rVV10 is usually too narrow, so it needn't be nearer the real one than the gap without.", "r²SCAN+rVV10 can choose the wrong magnetic order, or give one to a crystal that really has none."], "caution": "Some of these results are doubtful; see the notes after them.", "values": {"formation_energy_eV_per_atom": -1.997, "energy_above_hull_meV_per_atom": 6, "cohesive_energy_eV_per_atom": 4.59, "band_gap_eV": 1.32, "gap_is_direct": false, "least_direct_gap_eV": 1.35, "density_g_per_cm3": 5.88, "volume_Å3_per_atom": 36.82, "magnetic_order": "antiferromagnetic", "kind_of_order_is_decided_in_this_method": true, "net_moment_μB_per_formula_unit": 0.0, "formation_energy_with_spin_orbit_eV_per_atom": -1.977, "band_gap_with_spin_orbit_eV": 1.05, "dimensions_of_bonding": 3, "is_polar": false, "nearest_neighbours_Å": {"Np–Se": 2.99, "Ac–Se": 3.12, "Cs–Se": 3.6}, "neighbours": {"Cs1": "6 Se (4 at 3.60 and 2 at 3.70 Å) [CsSe₆ octahedron, angles 74 to 106°]", "Cs2": "6 Se (2 at 3.61, 2 at 3.62 and 2 at 3.69 Å) [CsSe₆ octahedron, angles 74 to 104°]", "Ac": "6 Se at 3.12 Å [AcSe₆ octahedron, angles 82 to 95°]", "Np": "6 Se (4 at 2.99 and 2 at 3.00 Å) [NpSe₆ octahedron, angles 87 to 93°]", "Se1": "1 Np at 3.00 Å, 2 Ac at 3.12 Å and 3 Cs (2 at 3.62 and 1 at 3.70 Å)", "Se2": "1 Np at 2.99 Å, 2 Ac at 3.12 Å and 3 Cs (1 at 3.60, 1 at 3.61 and 1 at 3.69 Å)"}, "lowest_mixture_of_other_formulas": [{"formula": "CsAcSe2", "space_group": "R-3m", "share_of_atoms": 0.667, "formation_energy_eV_per_atom": -2.103, "structure_is_from": "Alexandria"}, {"formula": "CsNpSe2", "space_group": "P6_3/mmc", "share_of_atoms": 0.333, "formation_energy_eV_per_atom": -1.803, "structure_is_from": "Alexandria"}], "energy_above_that_mixture_meV_per_atom": 6}, "structure": {"cell": {"a": 7.821, "b": 13.545, "c": 8.738, "beta": 107.34}, "sites": [["Cs", "2a", 0, 0, 0], ["Cs", "4g", 0, 0.3309, 0], ["Ac", "4h", 0, 0.1663, 0.5], ["Np", "2d", 0, 0.5, 0.5], ["Se", "4i", 0.2448, 0, 0.6969], ["Se", "8j", 0.2257, 0.3397, 0.6955]], "relaxed_in": "r²SCAN+rVV10", "before_relaxation": {"source": "a calculated one from the Alexandria database", "space_group": "C2/m", "cell": {"a": 7.893, "b": 13.672, "c": 8.801, "beta": 107.41}, "sites": [["Cs", "2a", 0, 0, 0], ["Cs", "4g", 0, 0.3314, 0], ["Ac", "4h", 0, 0.1665, 0.5], ["Np", "2d", 0, 0.5, 0.5], ["Se", "4i", 0.245, 0, 0.6931], ["Se", "8j", 0.2238, 0.3402, 0.6921]]}}, "notes_on_the_results": {"notes": ["Through its 6 Se, Ac shares edges with 3 Ac and 3 Np. Through its 6 Se, Np shares edges with 6 Ac. That count leaves out Cs.", "Its gap is called direct or indirect in the zone of the magnetic cell, which is twice as large as the crystal's primitive cell and folds its bands. r²SCAN puts the filled 5f levels of neptunium too high and the empty ones too low, so the real gap may be much wider than r²SCAN's.", "Its band edges weren't searched for again with spin–orbit coupling, so its gap with that may be too wide."]}, "run_times": {"relaxation_and_ground_state": ["The learned potential PET-OMat, first guess at the structure, which DFT may not use (12 atoms): 8 s on 4 vCPUs (Intel Xeon).", "r²SCAN+rVV10 single point, 5 runs (12 atoms, spin-polarised): from 53 s (24 k-points, light settings) to 5.8 min (3×3×3 k-mesh) on 4 vCPUs, summing to 10 min.", "r²SCAN+rVV10 single point, 7 runs (spin-polarised, light settings): from 24 s to 64 s (both of those: 24 atoms, 12 k-points) on 16 vCPUs, summing to 5.3 min.", "r²SCAN+rVV10 relaxation, 7 runs (spin-polarised): from 3.0 min (12 atoms, 100 k-points, 2 steps) to 46 min (24 atoms, 64 k-points, 4 steps) on 16 vCPUs (Intel Xeon), summing to 1.8 h.", "r²SCAN+rVV10 single point with band energies, 3 runs (24 atoms, spin-polarised): from 8.0 min (64 k-points, bands at 44 k-points) to 15 min (64 k-points, bands at 68 k-points) on 16 vCPUs, summing to 37 min.", "r²SCAN+rVV10+SOC single point with band energies (24 atoms, 8 k-points, bands at 11 k-points): 36 min on 16 vCPUs (Intel Xeon).", "Together these used 50 vCPU-hours."]}}